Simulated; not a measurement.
{"formula": "MgTi4(PO4)6", "space_group": "R-3", "property": "lattice thermal conductivity", "of": {"temperature_K": 600}, "method": {"name": "the phonons' Boltzmann equation with three-phonon, four-phonon and isotope scattering, and wave-like tunnelling between branches, on forces from r²SCAN", "program": "The DFT code, phono3py 4.13 and FourPhonon 1.3, with our own scripts for the force constants", "known_error": "In our test of r²SCAN near 300 K on 7 crystals with such strongly damped phonons, it was typically a factor of 1.4 from the measured value, and mostly too low."}, "notes": ["The crystal is taken as perfectly ordered, and any mixing of its elements on one kind of site, as in a solid solution, would usually lower the conductivity, and greatly if their masses differ widely.", "The conductivity is a mean over directions, for the perfect lattice as it is at 0 K, whether or not that survives to this temperature.", "The force constants were fitted to the forces in 48 randomly displaced supercells, with Born charges found by perturbation theory with r²SCAN.", "The strongest bonds set the cubic forces' share, which says little of a loosely held atom.", "The carriers' medians are weighted by the heat that each mode carries, and that of the free path needn't be the product of the other two. These medians follow whichever modes still carry the heat, so more scattering can raise them.", "Branches are counted from the lowest at each wavevector.", "The phonons' mesh has 225 wavevectors, and a listed mode's share of the heat is that of all its equivalent wavevectors together. The modes nearest Γ also stand for the longer waves that the mesh misses, so their shares, and those of the lowest frequencies, depend on the mesh. The four-phonon rates are sampled at random, so the lifetime and share of a mode that is scattered mostly that way can be far off.", "Tunnelling between branches is in the conductivity, and is left out of the shares of the heat and of the medians.", "An element's sites are numbered in the order in which the structure lists them.", "Wavevectors q are in the reciprocal axes of the conventional cell.", "The remaining notes are on the crystal's structure and ground state.", "In a wide-gap oxide of Ti, V, Nb, Ta, Mo or W, the gap in r²SCAN is typically 0 to 15% below the measured edge of absorption, by our tests."], "caution": "Some of these results are doubtful; see the notes after them.", "structure": {"cell": {"a": 8.577, "c": 20.561}, "sites": [["Mg", "3a", 0, 0, 0], ["Ti", "6c", 0, 0, 0.146], ["Ti", "6c", 0, 0, 0.3687], ["P", "18f", 0.008, 0.2925, 0.7461], ["O", "18f", 0.0124, 0.1922, 0.8081], ["O", "18f", 0.0091, 0.1904, 0.6865], ["O", "18f", 0.0218, 0.1964, 0.4191], ["O", "18f", 0.0276, 0.8433, 0.9241]], "relaxed_in": "r²SCAN", "starting_structure": "a calculated one from the Materials Project"}, "values": {"conductivity_W_per_m_K": 1.9, "conductivity_by_axis_W_per_m_K": {"a": 2.0, "b": 2.0, "c": 1.6}, "isotopically_pure_conductivity_W_per_m_K": 1.9, "conductivity_in_100_nm_grains_W_per_m_K": 1.8, "conductivity_by_axis_within_one_100_nm_grain_W_per_m_K": {"a": 1.9, "b": 1.9, "c": 1.5}, "frequency_below_which_heat_is_carried_in_100_nm_grains_cm-1": {"50%": 77, "90%": 353}, "percent_of_heat_by_the_lowest_three_branches_in_100_nm_grains": 56, "lattice_thermal_diffusivity_mm2_per_s": 0.67, "isochoric_heat_capacity_MJ_per_m3_K": 2.85, "heat_carriers": {"median_free_path_nm": 6.3, "median_speed_km_per_s": 3.5, "median_lifetime_ps": 1.3, "percent_of_heat_capacity_that_carries_half_the_heat": 0.41}, "frequency_below_which_heat_is_carried_cm-1": {"50%": 68, "90%": 322}, "percent_of_heat_by_frequency_cm-1": {"0 to 50": 39, "50 to 100": 24, "100 to 150": 11, "150 to 200": 6, "200 to 250": 5, "250 to 300": 3, "300 to 350": 2, "350 to 400": 1, "400 to 450": 2, "450 to 500": 1, "over 500": 4}, "percent_of_heat_by_branch": {"1": 19, "2": 33, "3": 10, "4": 1, "5": 1, "6": 1, "7 to 105": 36}, "modes_that_carry_the_most_heat": [{"branch": 2, "at": "q = (1/5, 0, 0)", "equivalent_wavevectors": 6, "frequency_cm-1": 43, "speed_km_per_s": 4.8, "lifetime_ps": 10, "percent_of_heat": 13.2}, {"branch": 2, "at": "q = (1/5, 0, 1/3)", "equivalent_wavevectors": 6, "frequency_cm-1": 50, "speed_km_per_s": 4.5, "lifetime_ps": 6.1, "percent_of_heat": 5.8}, {"branch": 2, "at": "q = (0, 1/5, 1/3)", "equivalent_wavevectors": 6, "frequency_cm-1": 45, "speed_km_per_s": 4.2, "lifetime_ps": 4.5, "percent_of_heat": 3.6}, {"branch": 3, "at": "q = (1/5, 0, 0)", "equivalent_wavevectors": 6, "frequency_cm-1": 77, "speed_km_per_s": 7.5, "lifetime_ps": 1.1, "percent_of_heat": 3.6}, {"branch": 1, "at": "q = (0, 1/5, 1/3)", "equivalent_wavevectors": 6, "frequency_cm-1": 44, "speed_km_per_s": 3.9, "lifetime_ps": 4.9, "percent_of_heat": 3.6}, {"branch": 1, "at": "q = (1/5, 0, 0)", "equivalent_wavevectors": 6, "frequency_cm-1": 36, "speed_km_per_s": 3.5, "lifetime_ps": 3.8, "percent_of_heat": 2.7}, {"branch": 1, "at": "q = (1/5, 0, 1/3)", "equivalent_wavevectors": 6, "frequency_cm-1": 45, "speed_km_per_s": 3.9, "lifetime_ps": 3.5, "percent_of_heat": 2.4}, {"branch": 1, "at": "q = (0, 0, 1/3)", "equivalent_wavevectors": 2, "frequency_cm-1": 23, "speed_km_per_s": 4.2, "lifetime_ps": 13, "percent_of_heat": 2.4}], "heat_capacity_weighted_anharmonic_linewidth_percent_of_frequency": 5.9, "cubic_forces_at_classical_thermal_displacements_percent_of_harmonic": 19, "four_phonon_percent_of_heat_carrying_phonons_scattering": 30, "tunnelling_percent_of_conductivity": 53}, "ground_state": {"method": "r²SCAN", "program": "dft", "energy_above_hull_meV_per_atom": 0, "magnetic_order": "none"}, "notes_on_the_results": {"notes": ["The conductivity would be 27% higher without four-phonon scattering, and unchanged in the relaxation-time approximation.", "Our own correction for the longest sound waves, which phono3py's mesh samples poorly, gives 8% of the conductivity.", "The grains' walls are taken to scatter every phonon. The conductivity in grains includes 1.00 W/(m K) of tunnelling, which was calculated again with the walls' scattering added to the modes' widths. The values by axis within one grain include tunnelling.", "Tunnelling isn't calculated again for the mean values without four-phonon scattering and with one isotope of each element, but is held at 1.00 W/(m K).", "By the fitted force constants, the lowest optical mode at Γ is 93 cm⁻¹, with 88% of its kinetic energy on O (47% on O2 and 30% on O1); and the lowest mode of the waves that double the cell, at q = (1/2, 0, 1/2), is 58 cm⁻¹, with 60% of its kinetic energy on O (19% on O1 and 16% on O4), 19% on P and 17% on Ti (13% on Ti2). A mode can be low because its atoms are heavy, so these shares needn't show which atom is held most loosely.", "At 600 K its phonons are strongly damped. Heat then also shifts their frequencies, which is left out, and can change the value by a third or more.", "A separate calculation of its harmonic spectrum, by frozen waves, found no imaginary mode at its own wavevectors."]}, "run_times": {"this_property": ["Drawing of randomly displaced supercells: 4 s on 4 vCPUs (AMD EPYC).", "r²SCAN single point, 52 runs: from 6 s (105 atoms, 2 k-points) to 42 s (175 atoms, 4 k-points) on 16 vCPUs, summing to 15 min.", "r²SCAN DFPT permittivity and Born charges with their ground state (35 atoms, 3×3×3 k-mesh, further k-points of its own for the field's response): 24 s on 16 vCPUs (AMD EPYC).", "phono3py and FourPhonon, phonon Boltzmann transport with three-phonon scattering and randomly sampled four-phonon processes, after a fit of force constants to given forces (35 atoms, 225 three-phonon q-points): 10 min on 16 vCPUs (AMD EPYC).", "Together these used 6.9 vCPU-hours."]}}